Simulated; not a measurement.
{"formula": "Ta3Fe8Al", "space_group": "P3m1", "property": "orbital make-up of the electronic states", "method": {"name": "r²SCAN, with Löwdin's projections of the states", "program": "our DFT code", "known_error": "In our tests on 61 crystals, our DFT code and VASP agreed within 0.05 eV on a centre and 1 point on a share nine times in ten, but another choice of orbitals often changes a share by 10 to 60% of itself, and typically moves a centre by 0.1 eV, or by 0.3 for an early metal's d and 0.7 for a metal's p."}, "notes": ["Our DFT code projects the states on free atoms' orbitals, made orthogonal by Löwdin's method, and our own script averages over energy, so counts and shares are approximate.", "A shell's centre is the mean energy of the middle 80% of its filled states, over all its element's atoms, and its marks are the means around their 10% and 90% points. Its count includes its share of the bonds, so a formally empty shell has one too.", "Energies are from the Fermi level, and states are counted down to −12 eV, or −17 for Ta 5d and Al 3p. A shell may have gaps between its marks, so its centre is a mean and needn't be a level. Weight in a distant band can pull a mark far out, and the centre too.", "Densities of states are of both spins, and are converged to about 5%, except beside narrow peaks and in dips. Those at the Fermi level are averaged over about 0.1 eV, so beside a steep edge they take in its tail.", "The rest of the states lies in shells that aren't named, such as most elements' outer s, or in no orbital, as between the atoms. Most metals' empty p shells aren't projected on, so their neighbours' counts and shares take in part of that weight.", "These states are calculated without spin–orbit coupling, which would split Ta 5d.", "The remaining notes are on the crystal's structure and ground state.", "r²SCAN puts the magnetic metals Cr, Fe and Co too low in energy beside many of their compounds, so one that has been made can seem unstable, most of all where that element is among its competing phases.", "r²SCAN can give a metal moments that are too large, or that the real one lacks, and can choose the wrong order."], "structure": {"cell": {"a": 4.827, "c": 7.845}, "sites": [["Ta", "1a", 0, 0, 0], ["Ta", "1a", 0, 0, 0.3819], ["Ta", "1b", "1/3", "2/3", 0.5089], ["Fe", "1c", "2/3", "1/3", 0.441], ["Fe", "1c", "2/3", "1/3", 0.9419], ["Fe", "3d", 0.4968, 0.5032, 0.1919], ["Fe", "3d", 0.8351, 0.1649, 0.6928], ["Al", "1b", "1/3", "2/3", 0.8835]], "relaxed_in": "r²SCAN", "starting_structure": "a calculated one from the Materials Project"}, "values": {"filled_shells": {"Ta 5d": {"electrons_per_atom": 4.1, "centre_eV": -2.73, "lower_mark_eV": -5.1, "upper_mark_eV": -0.7}, "Fe 3d": {"electrons_per_atom": 6.8, "centre_eV": -2.63, "lower_mark_eV": -4.6, "upper_mark_eV": -0.9}, "Al 3p": {"electrons_per_atom": 2.6, "centre_eV": -3.72, "lower_mark_eV": -6.4, "upper_mark_eV": -1.1}}, "states_at_the_fermi_level_per_eV_per_atom": 0.58, "mean_states_per_eV_per_atom_in_ranges_from_the_fermi_level": {"−1.5 to 0 eV": 0.94, "−0.3 to 0 eV": 0.63, "0 to 0.3 eV": 0.78, "0 to 1.5 eV": 0.86}, "shares_at_the_fermi_level_percent": {"Fe 3d": 54, "Ta 5d": 33, "Al 3p": 3, "the rest": 9}, "states_at_the_fermi_level_per_eV_per_atom_of_its_element": {"Ta 5d": 0.78, "Fe 3d": 0.47, "Al 3p": 0.23}}, "ground_state": {"method": "r²SCAN", "program": "our DFT code", "energy_above_hull_meV_per_atom": 34, "magnetic_order": "ferrimagnetic"}, "notes_on_the_results": {"notes": ["Within 1.5 eV of the Fermi level the density of states, per eV and atom and averaged over about 0.1 eV, is highest (1.50) at the lower end of that range. Within 1.5 eV of the Fermi level it is lowest (0.52) at −0.40 eV."]}, "run_times": {"this_property": ["Our DFT code, r²SCAN single point with density of states (12 atoms, 405 k-points, 2,304-point k-mesh for the density of states, spin-polarised): 98 s on 16 vCPUs (AMD EPYC)."]}}